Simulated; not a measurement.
{"film": "amorphous Ga–Zn oxide (Ga:Zn = 1:1)", "defect": "one H in an oxygen vacancy", "series": "Single H atoms in oxygen vacancies in amorphous Ga–Zn oxide (Ga:Zn = 1:1), from site to site", "method": "Plane-wave PAW DFT in our DFT code, at the one k-point (¼, ¼, ¼) and at the film's own fixed lattice. r²SCAN found the structures, with the middle of a smooth cutoff at 330 eV in the searches and then at 540 eV. HSE06, DD-PBE0 and HISS are single points at those structures, at 510 eV. DD-PBE0 has 1/ε∞ = 0.306 of exact exchange, by the film's calculated ε∞, and HISS is a double range-separated hybrid. An even number of electrons was relaxed without spin, and then tested for a lower magnetic state in r²SCAN, but in the hybrids only at saddles with a narrow gap. \"HSE06, relaxed\" is no single point, but has each structure converged again in HSE06. At each charge DFT relaxed starting structures about the site, and for a full shell that stayed there a learned potential proposed more. The lowest form at the site was taken, which needn't be the lowest in the cell. Where hops were searched, it then settled, step by step, into any lower minimum that it reaches with its electrons kept, either over less than 0.2 eV or, if that minimum is no hop away, by a way no higher than its lowest hop. Values are for the settled form unless they say otherwise. Only forms with the H on metal were searched, and a hydroxyl beside trapped electrons may lie lower. Further electrons count as the defect's if a metal within 4.2 Å of the H has a good share of them, so their trap may be a new bond beside it. Some starts at −1 moved metals or an O by 1 to 3 Å to make room for one, and how fast such a form arises is unknown. The learned potential followed up only the first round of those starts, and only where that gave a new or lower form. A formation energy has the Fermi level at the conduction edge, counts O from ½O₂ and H from ½H₂ at rest, and has Kumagai and Oba's correction for a charge's images. A level (q/q′) is the Fermi level at which those charges tie. Levels are counted from the same method's conduction edge in the perfect cell, with its atoms at rest, so a negative one is in the gap and a positive one in the band. That edge is at Γ, from a 2×2×2 mesh. Electrons that spread over more than a quarter of the atoms are the band's, and give no value. Atoms' shares and charges, lengths and harmonic wavenumbers are r²SCAN's. A free energy adds the ideal gas and three modes for each atom that comes or goes, and no other change in the film's vibrations or edges. To see whether the glass itself had relaxed, each full shell's form was undone, with any missing O put back in the best of up to 25 holes. A form one hop away wasn't, and may include such a gain. It's the end of one of the lowest few hops, and others may end lower. In, Ga and Zn count as bonded to O within 2.65, 2.35 and 2.5 Å, and to H within 2.45, 2.2 and 2.25. A bond to O is broken or made if it passes that by 0.15 Å on both sides. Coordinates are in Å from the O, the vacant site, the H or the middle of two H.", "film's_making": "The film is modelled by 8 cubic, periodic and stoichiometric cells of 162 atoms, with no surface and no hydrogen of their own. A learned potential cooled each from a melt, at 10 K/ps from 1,900 to 700 K, at no pressure. r²SCAN relaxed the cells to zero pressure, though a cube keeps a shear stress of about 1 GPa, and aged them: it put a vacancy (neutral, and +2) or a proton at each O, or a hydride beside each metal atom, relaxed, undid that and relaxed again, and kept any form that was over 0.04 eV lower with no O–O or metal–metal bond. A wider search can still find lower ones. A sputtered or ALD film isn't made so, and its structure may differ.", "known_errors": "At 34 sites r²SCAN's search was repeated with twice the effort and another seed. Of their 60 forms, 49 kept their energy within 0.05 eV. Seven came out lower, by up to 0.4 eV (about 30% of r²SCAN's gap), and four higher, by up to 0.75. Forms in five compositions were relaxed again in cells eight times as large, in r²SCAN at the lower cutoff and with no new search. Some bare vacancies then gave their electrons to the band, and fell by 0.4 to 1.5 eV (30% of r²SCAN's gap or more), so the small cell can hold forms that a film wouldn't. They were all three neutral ones whose filled level lay within 0.3 eV of the conduction edge, three of 13 from there to 0.7, and seven of nine at +1 within 0.6, but none of 13 deeper forms. With electrons kept at the defect, 39 levels moved by 0.05 eV (root mean square; 4% of that gap), and 81 formation energies by 0.06, but 20 others, in which more than five atoms move over 0.5 Å, by 0.18 (15%). At the same structures, 16 r²SCAN levels differed in VASP by 0.04 eV, and 40 formation energies by 0.07 (root mean squares; 3 and 5% of the gap). From each method's conduction edge, 29 levels lay on average 0.57 eV higher in r²SCAN than in the RPA with G₀W₀'s edge, and 0.40 higher in HSE06 (19 and 14% of G₀W₀'s gap). DD-PBE0's and HISS's differed from the RPA's by 2 and 5% of it (root mean squares), though their gaps are 17% wider. Those tests were made before starts that rearrange the film were added at −1. With about twice the starts, that form's energy then stayed within 0.05 eV at 11 of 16 sites, fell at two, by up to 0.7 eV (about half of r²SCAN's gap), and rose at three, by up to 0.5. In cells eight times as large, 20 forms with two electrons trapped beside one H were relaxed again too. Five of the nine whose filled level lay over r²SCAN's conduction edge or within 0.3 eV of it gave them to the band, but none of 11 deeper ones. With their electrons kept, their levels moved by 0.05 eV (root mean square; 3% of r²SCAN's gap). ", "lab_check": "We found no measured thermodynamic level or formation energy of this defect in an amorphous film, so those and their trends with composition are unchecked. In crystalline ZnO, r²SCAN makes H on an O site a shallow donor, as is observed. Five of hydrogen's harmonic wavenumbers in crystalline ZnO and In₂O₃ were 5.3% from measured ones in r²SCAN (root mean square, with the stretches' anharmonicity taken out), which just misses our bar of 5%. This defect's two were 8% low and 5% high. HSE06's gap of amorphous InGaZnO₄ is 21% under measured ones, and DD-PBE0's and HISS's are 8 to 9% over.", "cell": {"atoms": "Ga36 Zn36 O90", "side_Å": 12.64, "film's_density_g/cm³": 5.17}, "site": "cell 4, site 148 (Ga2Zn2), an O that was chosen at random, apart from its cell's others", "that_O_in_the_perfect_film": {"its_metals_(and_how_many_O_each_has)": "Ga at 1.85 Å (4 O), Ga at 1.89 Å (5 O), Zn at 2.12 Å (4 O), Zn at 2.25 Å (5 O)", "Bader_charge_e": -1.33, "electron's_potential_energy_over_the_mean_at_O_eV": -0.04, "atoms_within_3.5_Å_xyz": "O 0.00 0.00 0.00; Ga 0.71 -0.82 -1.50; Ga -1.42 1.12 0.53; Zn 0.65 -1.57 1.26; Zn 1.60 1.03 1.19; O -0.12 1.90 1.73; O 1.18 -2.33 -0.49; O -2.78 0.49 -0.64; O 2.42 -0.74 1.48; O 1.79 0.35 -2.51; O 2.33 2.21 -0.22; O -0.33 -1.27 -2.95; O -2.34 0.53 2.16; O -0.30 -1.95 2.82; Zn 1.57 2.35 -2.00"}, "cell's_gap_eV": {"r²SCAN": 1.6, "HSE06": 2.83, "DD-PBE0": 4.1, "HISS": 3.76, "HSE06, relaxed": 2.86}, "calculated_static_permittivity_in_the_correction": 10.8, "charges": [{"charge": "+1", "starting_structures": "25", "hydrogen_is": "H on metal", "hydrogen": [{"nearest_O_Å": 2.526, "its_metals": "Ga at 1.62 Å (3 O), Ga at 2.10 Å (4 O)", "Bader_charge_e": -0.47}], "from_the_chosen_site_Å": 0.44, "film's_change": {"furthest_move": "Zn by 0.56 Å", "move_over_0.5_Å": "1 Zn", "bonds_broken": "2 Zn–O", "bonds_made": "1 Zn–O"}, "atoms_within_3.5_Å_xyz": "H 0.00 0.00 0.00; Ga 0.71 -0.95 -1.10; Ga -1.55 1.03 0.96; O -0.08 1.48 2.05; Zn 1.77 0.85 1.67; O -2.65 0.28 -0.32; O 1.11 -2.47 -0.06; Zn 0.83 -2.03 1.78; O 1.86 0.15 -2.13; O -0.23 -1.49 -2.58; O 2.39 1.98 0.18; Zn 1.64 2.15 -1.62; O 2.46 -0.97 1.84; O -0.19 2.60 -2.04; O -1.99 2.72 -0.04", "H's_wavenumbers_cm⁻¹": [1651, 670, 640], "formation_energy_eV": {"r²SCAN": 3.91, "HSE06": 4.08, "DD-PBE0": 4.68, "HISS": 4.73, "HSE06, relaxed": 4.09}, "of_which_the_images'_correction_in_r²SCAN_eV": 0.11, "to_add_for_a_free_energy_eV": {"for its O, against 0.2 bar of O₂": {"100 °C": -0.39}, "for its H, against 0.05 bar of H₂": {"100 °C": 0.3, "250 °C": 0.42}, "note": "Those two gases can't be in equilibrium together. In H₂, water sets a far lower potential for O, which wasn't calculated."}}, {"charge": "0", "starting_structures": "11, of which 4 gave electrons to the conduction band", "hydrogen_is": "H on metal", "hydrogen": [{"nearest_O_Å": 2.601, "its_metals": "Ga at 1.60 Å (3 O), Ga at 2.02 Å (3 O)", "Bader_charge_e": -0.45}], "trapped_electrons": {"of_the_highest_filled_level": "Ga with 3 O has 26% (and gains 0.56 e), Zn with 3 O has 12% (and gains 0.13 e)", "closest_of_those_metals": "Ga–Zn at 2.95 Å, against 3.48 in the perfect film"}, "from_the_chosen_site_Å": 0.67, "film's_change": {"furthest_move": "Ga by 0.71 Å", "move_over_0.5_Å": "1 Ga and 1 O", "bonds_broken": "1 Ga–O and 1 Zn–O", "bonds_made": "1 Zn–O"}, "trapped_electrons'_Kohn–Sham_level_eV": {"r²SCAN": -0.33, "HSE06": -1.0, "DD-PBE0": -2.12, "HISS": -1.62, "HSE06, relaxed": -0.94}, "formation_energy_eV": {"r²SCAN": 4.81, "HSE06": 4.76, "DD-PBE0": 4.87, "HISS": 5.11, "HSE06, relaxed": 4.76}}, {"charge": "−1", "starting_structures": "62, of which 21 gave electrons to the conduction band, 6 trapped their charge elsewhere in the film and 2 went to another place or bonding", "hydrogen_is": "H on metal", "hydrogen": [{"nearest_O_Å": 2.472, "its_metals": "Ga at 1.69 Å (2 O), Zn at 1.90 Å (3 O), Zn at 1.90 Å (4 O)", "Bader_charge_e": -0.5}], "trapped_electrons": {"of_the_highest_filled_level": "Ga with 3 O has 18% (and gains 0.65 e), Ga with 2 O has 16% (and gains 0.75 e)", "closest_of_those_metals": "Ga–Ga at 2.47 Å, against 3.52 in the perfect film"}, "from_the_chosen_site_Å": 1.74, "film's_change": {"furthest_move": "Ga by 0.86 Å", "move_over_0.5_Å": "2 Ga and 1 O", "bonds_broken": "2 Ga–O", "bonds_made": "1 Ga–O"}, "atoms_within_3.5_Å_xyz": "H 0.00 0.00 0.00; Ga 0.11 1.51 -0.75; Zn 1.70 -0.70 0.48; Zn -1.01 -0.38 1.57; O 0.81 -1.04 2.09; O -2.31 -1.08 0.12; O -1.39 1.60 1.71; O -1.62 1.66 -1.44; O 0.88 2.56 0.66; O 2.19 -1.15 -1.37; Ga 1.68 0.48 -2.36; Zn -2.75 0.09 -1.46; Zn -1.88 -2.35 -1.20; O 3.41 0.28 0.60", "H's_wavenumbers_cm⁻¹": [1508, 986, 781], "trapped_electrons'_Kohn–Sham_level_eV": {"r²SCAN": -1.02, "HSE06": -1.82, "DD-PBE0": -2.96, "HISS": -2.47, "HSE06, relaxed": -1.79}, "formation_energy_eV": {"r²SCAN": 4.64, "HSE06": 4.26, "DD-PBE0": 3.84, "HISS": 4.24, "HSE06, relaxed": 4.23}, "of_which_the_images'_correction_in_r²SCAN_eV": 0.12, "to_add_for_a_free_energy_eV": {"for its O, against 0.2 bar of O₂": {"100 °C": -0.39}, "for its H, against 0.05 bar of H₂": {"100 °C": 0.32}, "note": "Those two gases can't be in equilibrium together. In H₂, water sets a far lower potential for O, which wasn't calculated."}}], "level_(+1/−1)_from_the_conduction_edge_eV": {"r²SCAN": 0.36, "HSE06": 0.09, "DD-PBE0": -0.42, "HISS": -0.25, "HSE06, relaxed": 0.07}, "stable_charge_at_the_conduction_edge,_before_any_hop": {"r²SCAN": "+1", "HSE06": "+1", "DD-PBE0": "−1", "HISS": "−1", "HSE06, relaxed": "+1"}, "those_methods_agree_on_it": false, "formation_energy_of_this_site's_vacancy_with_no_H,_before_any_settling_elsewhere,_by_charge_eV": {"+2": {"r²SCAN": 4.5, "HSE06": 4.97, "DD-PBE0": 6.14, "HISS": 6.05, "HSE06, relaxed": 5.0}, "0": {"r²SCAN": 4.09, "HSE06": 3.94, "DD-PBE0": 4.05, "HISS": 4.29, "HSE06, relaxed": 3.93}}, "energy_of_filling_it_from_H₂,_for_each_H,_with_electrons_at_the_conduction_edge_eV": {"from charge 0 to +1": {"r²SCAN": -0.18, "HSE06": 0.14, "DD-PBE0": 0.63, "HISS": 0.44, "HSE06, relaxed": 0.16}, "from charge +2 to +1": {"r²SCAN": -0.59, "HSE06": -0.89, "DD-PBE0": -1.46, "HISS": -1.32, "HSE06, relaxed": -0.91}}, "notes": ["At charge 0, in r²SCAN, the highest filled level lies over the conduction edge or within 0.6 eV of it, so in a larger cell the band may take its electrons."], "note_on_the_runs": "A run of rough relaxations has up to four, with the time of all and the steps of the longest.", "run_times": ["rough r²SCAN relaxations of a search, in our DFT code, 37 runs (162 atoms): 78 to 1,633 s each on 4 vCPUs (AMD EPYC, Intel Xeon).", "relaxations with a learned potential, and not DFT, 2 runs (162 atoms): 3 to 6 s each on one shared H100.", "r²SCAN relaxation and single point, in our DFT code, 3 runs (162 atoms): 167 to 768 s each on 8 vCPUs (AMD EPYC, Intel Xeon).", "single points in HSE06, DD-PBE0, HISS, with the search for lower states, in our DFT code, 3 runs (162 atoms): 46 to 131 s each on one H100.", "HSE06 relaxation and single point, in our DFT code, 3 runs (162 atoms): 21 to 55 s each on one H100.", "r²SCAN force constants by finite differences, in our DFT code, 3 runs (162 atoms): 197 to 407 s each on 8 vCPUs (AMD EPYC, Intel Xeon).", "the molecule O₂ in each method, in our DFT code (2 atoms): 79 s on one H200.", "the molecule H₂ in each method, in our DFT code (2 atoms): 50 s on one H200.", "rough r²SCAN relaxations of a search, in our DFT code (162 atoms): 8 s on one H200.", "r²SCAN relaxation and single point, in our DFT code (162 atoms): 13 s on one H200.", "single points in HSE06, DD-PBE0, HISS, with the search for lower states, in our DFT code (162 atoms): 40 s on one H200.", "HSE06 relaxation and single point, in our DFT code (162 atoms): 18 s on one H200.", "single points in r²SCAN, HSE06, DD-PBE0, HISS, with the search for lower states, in our DFT code (162 atoms): 104 s on one H200.", "single points in HSE06, with the search for lower states, in our DFT code (162 atoms): 31 s on one H200."]}